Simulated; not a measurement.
{"reaction": "[In(H₂O)₆]³⁺ + CHN₄⁻ ⇌ [In(CHN₄)(H₂O)₅]²⁺ + H₂O", "what": "Binding of CHN₄⁻, to give In(III) with 1 × tetrazolate, at a net charge of +2", "ligand": {"name": "tetrazolate", "as_a_neutral_molecule": "CH₂N₄", "SMILES_without_its_movable_protons,_and_with_its_donors_numbered": "c1[n-:1][n:2][n:3][n:4]1"}, "about": "An equilibrium in water at 25 °C and infinite dilution, of the sort that decides what wet etches, cleans and polishes dissolve and keep in solution. A complex here has one central atom, and is given in its lowest form found, with whatever number of bound waters that has. Ions and ligands are crossed to fill series, so many of these species would really precipitate, polymerise or react further, or form too slowly to be seen, and none of that is considered.", "series": ["Binding of CHN₄⁻, to give M(III) with 1 × tetrazolate, at a net charge of +2", "Binding of L, with a charge of −1, to give In(III) with 1 × L, at a net charge of +2", "Binding of CHN₄⁻, to give In(III) with n × tetrazolate, at a net charge of +3 − n"], "method": {"solvent": "There are two models of the water, both inside a continuum. The fuller one gives each solute 12 explicit outer waters, beyond any that are bound to its centre. The other has no outer waters. The continuum has no hydrogen bonds, and hydrates small or highly charged ions too weakly, so without outer waters a reaction that neutralises charge is often too favourable by many powers of ten.", "structures": "The learned potential OrbMol-v2, with a cheap continuum and corrections from DFT, searched the number of bound waters, the donors, the protons' places, the shape and the conformation. The lowest forms were then relaxed in B3LYP-D4 by PySCF, in C-PCM water with SMD's radii, with def2-SVP on H to F, def2-TZVP on heavier atoms (less the main groups' f functions), and diffuse functions on N, chalcogens and halogens. They were ranked by their free energy in ωB97M-V, the main method, less 8 kJ/mol for each bound water, which is our estimate of its gain from outer waters. The lowest was given outer waters, as were any close second and any likely form with one or two more bound waters, which may last only among outer ones. The lowest of those was then taken, by that method and the potential's vibrations, or by DFT's own where those were in doubt. It's used in every method. The model with no outer waters uses the form from which that cluster was begun, which needn't be its own lowest. Except under its clusters, a species is described below as it is with no outer waters.", "outer_waters": "The learned potential searched about 250 arrangements of the outer waters on that form, and B3LYP-D4 relaxed the whole of the likeliest cluster in which the solute keeps its protons and ligands. Its vibrations are from one-sided differences of DFT's forces, less the potential's estimate of their anharmonic error. A solute X has the chemical potential of X(H₂O)₁₂, less that of (H₂O)₁₂ at a twelfth of the liquid's concentration. One minimum so stands for the liquid's many arrangements. Bound waters may come off as it relaxes, which leaves more than 12 outer ones, and those further ones are subtracted at water's own chemical potential. The solute's conformation isn't searched again among the waters, so it may keep an inner hydrogen bond that they would really open. A free ligand, or an ion with only water's ligands, usually has the mean of two or three independent searches. Any CCSD(T) value with outer waters is ωB97M-V's, plus what CCSD(T) changes in the reaction without them, in which each proton is for this counted as H₃O⁺ less H₂O. There is none if a species has another form among the waters.", "free_energies": "All methods share the terms for nuclear motion: a rigid rotor with B3LYP-D4's unscaled harmonic vibrations, from differences of its forces, with Grimme's free-rotor entropy for modes under about 100 cm⁻¹. Small imaginary wavenumbers, which waters' nearly free turns often give, count as real. The terms include the spin's multiplicity and the symmetry number, which for a complex and its clusters is that of its donors on the nearest ideal polyhedron, halved if it's chiral and its ligand isn't. A linear complex has the whole molecule's, if that is larger. Other forms, conformers and orbital degeneracy aren't counted. Solutes are at 1 mol/L, and water is the pure liquid.", "energies": "Final energies are single points by PySCF, in the def2-TZVPD basis with density fitting, in SMD's continuum of water at 25 °C, with SMD18's radii for Br and I and at least 2 Å for each metal. Elements past Kr have def2's scalar-relativistic core potentials, and there is no other relativity, no spin–orbit coupling and no counterpoise correction. The second continuum is C-PCM, with 1.2 times the van der Waals radii (1.32 Å for H, and at least 2.4 Å for metals) and no surface tensions. The values in a vacuum are on the same structures. There most ions with two or more negative charges don't bind their last electrons, which only the basis holds in. CCSD(T) is a composite estimate of its basis limit in a vacuum, with ωB97M-V's solvation energy added: Hartree–Fock in quadruple zeta, MP2's correlation extrapolated from triple and quadruple zeta (both by PySCF), and Psi4's DLPNO-CCSD(T) less its local MP2 in triple zeta, with its normal cut-offs, but for a tight one on pairs and looser ones on triples. The bases are jun-cc-pV(n+d)Z for H, B to F and Al to Cl, cc-pwCVnZ for the d block, and aug-cc-pwCVnZ less its highest diffuse shell for the heavier p block, with core potentials from Cu on. The d block's outer cores and the heavier p block's d shells are correlated, and other cores are frozen. On 14 small reactions of ours, the local approximation was 0.014 eV (0.6% of their mean size) from canonical CCSD(T) on average, and at most 0.04 eV (3%), and bound every complex a little too weakly.", "water": "With outer waters, a water molecule's chemical potential is the step from (H₂O)₁₂ to (H₂O)₁₃, by the means of about 16 searches of each. Without them, it's that of one molecule in the continuum, at 55.34 mol/L.", "properties": "Charges, spins and Wiberg's bond orders are of ωB97M-V's orbitals in SMD, in intrinsic atomic orbitals that are built on the free atoms' Hartree–Fock orbitals. The frontier levels are that calculation's too, where the lowest empty one is often a diffuse state, and the dipole is about the centre of mass.", "tests": "Of 464 species that were searched again with twice the starts, 13 came out over 14 kJ/mol lower with outer waters, which is 2.5 powers of ten in a constant, and 13 as much higher. The largest fall was 25 kJ/mol. Of 925 searches of outer waters on ions that had several, 1 ended over 25 kJ/mol above their middle one, or the lower of two. Such a stray is left out, but wouldn't be noticed in a complex with a ligand, which nearly always has only one. In 189 reactions with no outer waters, ωB97M-V/def2-QZVPPD was 2.9 kJ/mol from the main method on average (4.2% of their free energies' mean size). In 189 reactions with no outer waters, ωB97M-V by Psi4 was 0.9 kJ/mol from the main method on average (1.3% of their free energies' mean size).", "runs": "The runs below include those on rival forms, whose warnings needn't apply to the forms that are used."}, "results": [{"model": "with 12 outer waters", "equation": "[In(H₂O)₆]³⁺ + CHN₄⁻ ⇌ [In(CHN₄)(H₂O)₅]²⁺ + H₂O", "known_error": "Against 553 binding constants that were measured, or follow from measured constants, ωB97M-V's values with 12 outer waters were 2.5 powers of ten off on average (50% of their mean size), with a mean error of +1.8. The other methods' average misses were: PBE0-D3(BJ) 3.3, r²SCAN-D4 2.9, CCSD(T) 2.5 (on 131). Between like-charged cases that differ only in the ion or the ligand, the 2741 changes were off by 67% of their measured mean size, and 92% of the 1754 of a power of ten or more had the right sign. Within one oxidation state, the 2708 changes were off by 67% of their measured mean size, and 92% of the 1736 of a power of ten or more had the right sign. The check of ωB97M-V, whose marks were 2 powers of ten, 50% and 85%, was missed. For the 270 with a ligand that we class, like this one, as binding by one donor, the mean error was +0.3, with a standard deviation of 1.9. For the 51 with this case's charges, the mean error was +0.3, with a standard deviation of 2.1. For the 17 with this ion, the mean error was +0.4, with a standard deviation of 2.4. Too few have this ligand to give an error for those.", "scatter": "Independent searches of one solute's outer waters scatter by about 6 kJ/mol, which here is a standard deviation of about 1.4 in the value.", "log₁₀ K of binding": {"ωB97M-V": 5.4, "PBE0-D3(BJ)": 4.4, "r²SCAN-D4": 4.7, "CCSD(T)": 5.7}, "agreement": "The 4 methods agree in sign, and span 1.3, or 24% of ωB97M-V's value. They share the structures and the model of the water, whose errors aren't in that spread."}, {"model": "with no outer waters", "equation": "[In(H₂O)₆]³⁺ + CHN₄⁻ ⇌ [In(CHN₄)(H₂O)₅]²⁺ + H₂O", "known_error": "Against 553 binding constants that were measured, or follow from measured constants, ωB97M-V's values with no outer waters were 9.3 powers of ten off on average (185% of their mean size), with a mean error of +9.3. The other methods' average misses were: PBE0-D3(BJ) 10.0, r²SCAN-D4 10.1, LC-ωPBE-D3(BJ) 10.4, CCSD(T) 9.1 (on 188). Between like-charged cases that differ only in the ion or the ligand, the 2741 changes were off by 121% of their measured mean size, and 93% of the 1754 of a power of ten or more had the right sign. Within one oxidation state, the 2708 changes were off by 120% of their measured mean size, and 93% of the 1736 of a power of ten or more had the right sign. The check of ωB97M-V, whose marks were 2 powers of ten, 50% and 85%, was missed. For the 270 with a ligand that we class, like this one, as binding by one donor, the mean error was +6.9, with a standard deviation of 5.1. For the 51 with this case's charges, the mean error was +10.5, with a standard deviation of 5.4. For the 17 with this ion, the mean error was +11.2, with a standard deviation of 5.1. Too few have this ligand to give an error for those.", "log₁₀ K of binding": {"ωB97M-V": 8.8, "PBE0-D3(BJ)": 9.7, "r²SCAN-D4": 9.0, "LC-ωPBE-D3(BJ)": 9.7, "CCSD(T)": 9.1}, "agreement": "The 5 methods agree in sign, and span 0.9, or 10% of ωB97M-V's value. They share the structures and the model of the water, whose errors aren't in that spread.", "in_another_continuum": {"ωB97M-V in C-PCM": 13.8}}], "free_energy's_parts_kJ_per_mol": {"ωB97M-V energy in a vacuum": -1194.7, "ωB97M-V SMD solvation": 1126.5, "B3LYP-D4 nuclear motion, with spin and symmetry": 18.1, "total with no outer waters": -50.2, "ωB97M-V change to the model with outer waters": 19.4, "total with 12 outer waters": -30.9}, "species": [{"species": "[In(H₂O)₆]³⁺", "spin": "singlet", "coordination_number": 6, "shape": "octahedral", "bonds_to_the_centre": [{"donor": "H₂O", "B3LYP-D4_lengths_Å": [2.191, 2.192, 2.193, 2.193, 2.197, 2.199], "ωB97M-V_bond_orders": [0.33, 0.33, 0.33, 0.33, 0.33, 0.33]}], "ωB97M-V_charges_e": {"In": 1.79, "H₂O, on average": 0.2}, "most_positive_proton": {"on": "O", "ωB97M-V_charge_e": 0.451, "B3LYP-D4_bond_length_Å": 0.974}, "ωB97M-V_levels_eV": {"highest filled": -13.05, "lowest empty": -0.287}, "ωB97M-V_dipole_D": 6.04, "ωB97M-V_SMD_solvation_energy_kJ_per_mol": -1974.4, "CCSD_T1_diagnostic": 0.0109, "B3LYP-D4_zero_point_energy_kJ_per_mol": 389.9, "symmetry_number": 24, "searched": {"relaxations by the learned potential": 264, "constitutions ranked by DFT": 9, "forms that DFT began to relax": 6}, "other_forms": [{"form": "[In(H₂O)₇]³⁺", "spin": "singlet", "shape": "capped trigonal prismatic", "donors": {"H₂O": 7}, "free_energy_above_it_with_no_outer_waters_kJ_per_mol": {"ωB97M-V": 15.3, "PBE0-D3(BJ)": 21.7, "r²SCAN-D4": 11.4, "LC-ωPBE-D3(BJ)": 23.9}}, {"form": "[In(H₂O)₈]³⁺", "spin": "singlet", "shape": "square antiprismatic", "donors": {"H₂O": 8}, "free_energy_above_it_with_no_outer_waters_kJ_per_mol": {"ωB97M-V": 23.5, "PBE0-D3(BJ)": 35.5, "r²SCAN-D4": 18.6, "LC-ωPBE-D3(BJ)": 40.1}}], "forms_compared_with_outer_waters": {"about": "Each is from its own search, and as DFT left it. Their free energies are by ωB97M-V and the learned potential's vibrations, and are unsure by about 10 kJ/mol. ", "forms": [{"form": "[In(H₂O)₆]³⁺", "spin": "singlet", "shape": "octahedral", "donors": {"H₂O": 6}, "free_energy_kJ_per_mol": 0}, {"form": "[In(H₂O)₈]³⁺", "spin": "singlet", "shape": "dodecahedral", "donors": {"H₂O": 8}}]}, "its_clusters_with_outer_waters": [{"hydrogen_bonds_given_to_the_outer_waters": 12, "hydrogen_bonds_taken_from_them": 3, "ωB97M-V_charge_on_them_e": 0.91, "B3LYP-D4_bonds_to_the_centre_Å": {"H₂O": [2.196, 2.199, 2.2, 2.203, 2.204, 2.215]}, "ωB97M-V_chemical_potential_less_that_with_no_outer_waters_kJ_per_mol": -68.6}, {"hydrogen_bonds_given_to_the_outer_waters": 12, "hydrogen_bonds_taken_from_them": 2, "ωB97M-V_charge_on_them_e": 0.98, "B3LYP-D4_bonds_to_the_centre_Å": {"H₂O": [2.168, 2.185, 2.198, 2.198, 2.219, 2.233]}, "ωB97M-V_chemical_potential_less_that_with_no_outer_waters_kJ_per_mol": -74.7}]}, {"species": "CHN₄⁻", "spin": "singlet", "ωB97M-V_most_negative_donor's_charge_e": -0.4, "ωB97M-V_levels_eV": {"highest filled": -9.619, "lowest empty": 1.725}, "ωB97M-V_dipole_D": 3.41, "ωB97M-V_SMD_solvation_energy_kJ_per_mol": -262.4, "CCSD_T1_diagnostic": 0.0133, "B3LYP-D4_zero_point_energy_kJ_per_mol": 88.4, "symmetry_number": 2, "searched": {"relaxations by the learned potential": 176, "constitutions ranked by DFT": 1, "forms that DFT began to relax": 1}, "its_clusters_with_outer_waters": [{"hydrogen_bonds_given_to_the_outer_waters": 0, "hydrogen_bonds_taken_from_them": 5, "ωB97M-V_charge_on_them_e": -0.38, "ωB97M-V_chemical_potential_less_that_with_no_outer_waters_kJ_per_mol": 1.8}, {"hydrogen_bonds_given_to_the_outer_waters": 0, "hydrogen_bonds_taken_from_them": 4, "ωB97M-V_charge_on_them_e": -0.37, "ωB97M-V_chemical_potential_less_that_with_no_outer_waters_kJ_per_mol": 0.1}, {"hydrogen_bonds_given_to_the_outer_waters": 0, "hydrogen_bonds_taken_from_them": 5, "ωB97M-V_charge_on_them_e": -0.38, "ωB97M-V_chemical_potential_less_that_with_no_outer_waters_kJ_per_mol": 2.8}]}, {"species": "[In(CHN₄)(H₂O)₅]²⁺", "spin": "singlet", "coordination_number": 6, "shape": "octahedral", "opposite_each_other": ["H₂O and H₂O", "H₂O and H₂O", "H₂O and ring N (like atom 1) of CHN₄"], "bonds_to_the_centre": [{"donor": "ring N (like atom 1) of CHN₄", "B3LYP-D4_lengths_Å": [2.168], "ωB97M-V_bond_orders": [0.45]}, {"donor": "H₂O", "B3LYP-D4_lengths_Å": [2.206, 2.206, 2.22, 2.222, 2.234], "ωB97M-V_bond_orders": [0.32, 0.32, 0.31, 0.31, 0.3]}], "ωB97M-V_charges_e": {"In": 1.69, "CHN₄": -0.62, "H₂O, on average": 0.19}, "most_positive_proton": {"on": "O", "ωB97M-V_charge_e": 0.449, "B3LYP-D4_bond_length_Å": 0.974}, "ωB97M-V_levels_eV": {"highest filled": -10.799, "lowest empty": -0.051}, "ωB97M-V_dipole_D": 23.4, "ωB97M-V_SMD_solvation_energy_kJ_per_mol": -1079.6, "CCSD_T1_diagnostic": 0.0128, "B3LYP-D4_zero_point_energy_kJ_per_mol": 421.3, "symmetry_number": 4, "searched": {"relaxations by the learned potential": 440, "constitutions ranked by DFT": 54, "forms that DFT began to relax": 15}, "other_forms": [{"form": "[In(CHN₄)(H₂O)₆]²⁺", "spin": "singlet", "shape": "pentagonal bipyramidal", "donors": {"ring N (like atom 1) of CHN₄": 1, "H₂O": 6}, "free_energy_above_it_with_no_outer_waters_kJ_per_mol": {"ωB97M-V": 10.2, "PBE0-D3(BJ)": 16.1, "r²SCAN-D4": 7.8, "LC-ωPBE-D3(BJ)": 18.4}}, {"form": "[In(CH₂N₄)(OH)(H₂O)₄]²⁺", "spin": "singlet", "shape": "octahedral", "donors": {"ring N (like atom 1) of CH₂N₄": 1, "H₂O": 4, "OH": 1}, "the_ligands'_movable_protons_are_on": {"ring N (like atom 1)": 1}, "free_energy_above_it_with_no_outer_waters_kJ_per_mol": {"ωB97M-V": 7.2, "PBE0-D3(BJ)": 7.4, "r²SCAN-D4": 5.8, "LC-ωPBE-D3(BJ)": 4.2}}], "B3LYP-D4_harmonic_wavenumbers_cm⁻¹": "40 47 51 58 81 84 86 101 108 114 124 132 134 143 169 201 233 307 334 344 360 367 389 469 477 486 491 599 648 654 674 678 684 714 763 904 1018 1066 1124 1144 1187 1305 1383 1480 1570 1573 1580 1581 1583 3285 3506 3714 3717 3719 3721 3762 3787 3791 3792 3793", "B3LYP-D4_atoms_Å": "In 0.000 0.000 0.000; C -0.013 1.419 -2.935; N 0.221 1.431 -1.614; N 0.712 2.649 -1.323; N 0.768 3.335 -2.421; N 0.322 2.596 -3.454; H -0.414 0.568 -3.481; O -0.087 -1.279 1.795; O -2.126 0.510 0.398; O 0.845 1.628 1.275; O 2.016 -0.880 -0.296; O -0.755 -1.661 -1.240; H -0.164 -0.804 2.642; H -0.806 -1.937 1.788; H -2.378 1.427 0.187; H -2.421 0.352 1.313; H 0.955 2.398 0.671; H 0.273 1.929 2.004; H 2.660 -0.292 -0.729; H 2.447 -1.201 0.516; H -0.216 -2.471 -1.224; H -1.670 -1.936 -1.049", "forms_compared_with_outer_waters": {"about": "Each is from its own search, and as DFT left it. Their free energies are by ωB97M-V and the learned potential's vibrations, and are unsure by about 10 kJ/mol. ", "forms": [{"form": "[In(CHN₄)(H₂O)₅]²⁺", "spin": "singlet", "shape": "octahedral", "donors": {"ring N (like atom 1) of CHN₄": 1, "H₂O": 5}, "free_energy_kJ_per_mol": 0}, {"form": "[In(CHN₄)(H₂O)₆]²⁺", "spin": "singlet", "shape": "pentagonal bipyramidal", "donors": {"ring N (like atom 1) of CHN₄": 1, "H₂O": 6}, "free_energy_kJ_per_mol": 28}]}, "its_clusters_with_outer_waters": [{"hydrogen_bonds_given_to_the_outer_waters": 10, "hydrogen_bonds_taken_from_them": 2, "ωB97M-V_charge_on_them_e": 0.74, "B3LYP-D4_bonds_to_the_centre_Å": {"ring N (like atom 1) of CHN₄": [2.204], "H₂O": [2.179, 2.198, 2.215, 2.228, 2.229]}, "ωB97M-V_chemical_potential_less_that_with_no_outer_waters_kJ_per_mol": -59.7}], "the_first_cluster's_B3LYP-D4_atoms_Å": "In 0.000 0.000 0.000; C 0.248 0.131 -3.228; N -0.330 0.573 -2.102; N -1.146 1.573 -2.470; N -1.064 1.721 -3.758; N -0.196 0.831 -4.268; H 0.971 -0.680 -3.268; O 0.519 -0.261 2.120; O -2.137 0.183 0.385; O 0.662 2.100 0.348; O 2.141 -0.452 -0.418; O -0.387 -2.160 -0.303; H -0.062 0.247 2.748; H 0.596 -1.198 2.446; H -2.498 1.095 0.202; H -2.463 -0.120 1.282; H 1.569 2.078 0.751; H 0.051 2.616 0.946; H 2.707 0.192 0.082; H 2.352 -1.363 -0.095; H 0.464 -2.654 -0.200; H -0.979 -2.512 0.419; O -2.739 2.645 -0.401; H -2.225 2.439 -1.221; H -3.653 2.889 -0.681; O -5.279 3.319 -1.194; H -5.662 4.065 -0.706; H -5.920 2.600 -1.081; O -2.874 -0.688 2.767; H -2.349 -0.034 3.280; H -3.824 -0.561 3.008; O -1.788 -3.001 1.831; H -2.255 -2.224 2.230; H -2.428 -3.728 1.805; O -1.256 3.271 1.764; H -1.219 4.214 1.984; H -1.900 3.180 1.015; O 4.253 3.234 -1.041; H 3.360 3.375 -1.445; H 4.548 4.113 -0.760; O 2.095 -3.027 0.424; H 2.625 -3.812 0.220; H 1.794 -3.115 1.359; O -1.126 1.244 3.615; H -0.862 1.566 4.490; H -1.230 2.043 3.042; O 3.253 1.633 0.881; H 3.748 1.611 1.714; H 3.743 2.241 0.265; O 0.747 -2.851 2.796; H 0.915 -3.135 3.707; H -0.185 -3.102 2.586; O -5.535 -0.408 3.331; H -5.764 -0.516 4.268; H -5.882 0.468 3.096; O 1.693 3.316 -2.010; H 1.199 2.956 -1.243; H 1.280 4.172 -2.196"}], "run_times": ["a search by a learned potential (OrbMol-v2, with a cheap continuum), with single points by B3LYP-D4 in C-PCM water in PySCF, 3 runs (3 to 25 atoms): 18 to 179 s each on 8 vCPUs (AMD EPYC).", "relaxation of the likeliest forms by B3LYP-D4 in C-PCM water, in PySCF, 4 runs (19 to 25 atoms): 99 to 840 s each on 8 vCPUs (AMD EPYC, Intel Xeon).", "a search by a learned potential (OrbMol-v2, with a cheap continuum), with single points and forces by B3LYP-D4 in C-PCM water in PySCF (25 atoms): 411 s on 8 vCPUs (AMD EPYC).", "relaxation of the likeliest forms by B3LYP-D4 in C-PCM water, in PySCF, 2 runs (3 to 6 atoms): 17 to 32 s each on 4 vCPUs (AMD EPYC, Intel Xeon).", "vibrations by B3LYP-D4 in C-PCM water, in PySCF, 2 runs (3 to 6 atoms): 5 to 28 s each on 4 vCPUs (AMD EPYC).", "def2-TZVPD single points in PySCF, in four functionals in SMD water, and in ωB97M-V also in C-PCM and a vacuum, 13 runs (3 to 25 atoms): 11 to 1,192 s each on 4 vCPUs (AMD EPYC, Intel Xeon).", "vibrations by B3LYP-D4 in C-PCM water, in PySCF, 6 runs (19 to 25 atoms): 238 to 1,061 s each on 16 vCPUs (AMD EPYC, Intel Xeon).", "a search of outer waters by a learned potential (OrbMol-v2, with a cheap continuum), 9 runs (42 to 61 atoms): 485 to 1,753 s each on 32 vCPUs (AMD EPYC, Intel Xeon).", "relaxation with outer waters by B3LYP-D4 in C-PCM water, in PySCF, 8 runs (42 to 61 atoms): 476 to 1,319 s each on 16 vCPUs (AMD EPYC, Intel Xeon).", "def2-TZVPD single points in PySCF, in three functionals in SMD water, 5 runs (42 to 55 atoms): 478 to 1,727 s each on 16 vCPUs (AMD EPYC, Intel Xeon).", "def2-TZVPD single points in PySCF, in three functionals in SMD water, 4 runs (58 to 61 atoms): 846 to 1,000 s each on 32 vCPUs (AMD EPYC, Intel Xeon).", "vibrations with outer waters by B3LYP-D4 in C-PCM water, in PySCF, 10 runs (42 to 58 atoms): 1,295 to 2,290 s each on 32 vCPUs (AMD EPYC, Intel Xeon).", "a search by a learned potential (OrbMol-v2, with a cheap continuum), with single points by B3LYP-D4 in C-PCM water in PySCF (25 atoms): 667 s on 16 vCPUs (AMD EPYC).", "a search by a learned potential (OrbMol-v2, with a cheap continuum), with single points and forces by B3LYP-D4 in C-PCM water in PySCF (25 atoms): 640 s on 16 vCPUs (AMD EPYC).", "relaxation with outer waters by B3LYP-D4 in C-PCM water, in PySCF (61 atoms): 928 s on 32 vCPUs (AMD EPYC)."]}